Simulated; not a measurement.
{"formula": "K2PtU3O12", "space_group": "R-3m", "property": "refractive index and optical absorption", "method": {"name": "r²SCAN by independent particles, moved to HSE06's gap, without excitons, local fields, phonons or spin–orbit coupling", "program": "dft", "known_error": "In our tests on 54 crystals with direct gaps over 1.2 eV, it missed the refractive index measured below the gap by 3% on average, while Abbe numbers were about a quarter too high, and absorption near the edge was often only half the measured."}, "notes": ["If this gap lies between the filled and the empty d levels of Pt, excitations within that shell can absorb light far below it.", "The onsets share the error of HSE06's gap. In our three tests on gaps that end in an empty f level, HSE06 without spin–orbit coupling lay 0 to 1.1 eV above the measured optical gap.", "Coordinates of k are in the reciprocal axes of the conventional cell.", "The remaining notes are on the crystal's structure and ground state.", "Where empty 5f levels set the gap, that in r²SCAN can be far narrower than a hybrid functional's, and we haven't tested it against measurement.", "With spin–orbit coupling a gap in r²SCAN is usually too narrow, so it needn't be nearer the real one than the gap without."], "caution": "Some of these results are doubtful; see the notes after them.", "values": {"refractive_index_at_long_wavelengths": 2.07, "electronic_permittivity": 4.29, "refractive_index_at_589_nm": 2.16, "refractive_index_at_589_nm_by_polarisation": {"across c": 2.12, "along c": 2.23}, "birefringence_at_long_wavelengths": 0.092, "birefringence_at_589_nm": 0.105, "abbe_number": 15, "onset_of_direct_absorption_at_1_per_μm_eV": 3.49, "onset_above_band_gap_eV": 0.51, "onset_of_direct_absorption_at_10_per_μm_eV": 3.71, "direct_absorption_at_589_nm_per_μm": 0, "efficiency_of_an_ideal_solar_cell_0.5_μm_thick_by_direct_absorption_percent": 1.7}, "structure": {"cell": {"a": 7.882, "c": 17.933}, "sites": [["K", "6c", 0, 0, 0.3443], ["Pt", "3a", 0, 0, 0], ["U", "9d", 0.5, 0, 0.5], ["O", "18h", 0.1212, 0.8788, 0.9394], ["O", "18h", 0.124, 0.876, 0.1968]], "relaxed_in": "r²SCAN", "starting_structure": "a calculated one from the Alexandria database"}, "ground_state": {"method": "r²SCAN", "program": "dft", "energy_above_hull_meV_per_atom": 73, "magnetic_order": "none"}, "notes_on_the_results": {"notes": ["Every transition is moved up by 1.50 eV, which makes the least direct gap 2.98 eV, as in HSE06. That is also its band gap.", "The transition across r²SCAN's least direct gap, at the zone-boundary point k = (0, 0, 1.5), is forbidden or nearly so: its Kane energy 2|p|²/m is under 0.01 eV. The first transition at that point whose mean Kane energy is 1 eV or more lies 2.80 eV higher.", "Direct absorption that is under 1 per μm, but can still matter in a thick piece, begins at the least direct gap of 2.98 eV.", "Some polarisation reaches 1 per μm at 3.48 eV, and at 3.57 eV all of them do, a spread of 0.08 eV. By axis, it is first reached at 3.48 eV across c and 3.57 eV along c.", "Up to 10 eV, the mean ε₂, smoothed by 0.1 eV, has peaks of 4.2 at 4.8 eV, 4.3 at 5.7 eV and 5.2 at 7.5 eV.", "Sunlight (AM1.5G) offers 2.0 mA/cm² above the band gap of 2.98 eV, of which a film 500 nm thick on a mirror, with no reflection at its front, absorbs 0.7. With only the radiative loss of a perfect absorber with that gap, a film's efficiency would be 1.7%. That is as uncertain as the absorption near the edge.", "The shift exceeds the gap that it corrects, so the strength of the absorption near the edge is uncertain. With an empty 5f shell, the real absorption can begin far under HSE06's gap. UO₃'s begins about 1 eV under it (Wei et al., Chem. Sci. 16, 6744, 2025), and uranyl salts absorb from 2.5 eV (Skrodzki et al., Sci. Rep. 8, 11629, 2018), though our HSE06 gives UO₂F₂ a gap of 5.0 eV. If p, d or f levels of Pt and uranium form a band edge, spin–orbit coupling mixes them, which can brighten a weak or forbidden transition, though not one that parity forbids, and can shrink the spread between polarisations. r²SCAN misplaces the f levels of uranium, so the transitions from or to them are unreliable.", "Spin–orbit coupling, which is left out, narrows the least direct gap by 0.21 eV, and may move the onsets by as much."]}, "run_times": {"this_property": ["HSE06 single point (18 atoms, 4×4×4 k-mesh): 81 s on 16 vCPUs (Intel Xeon).", "r²SCAN single point with independent-particle optics (18 atoms, 4×4×4 k-mesh, 180 bands, k·p interpolation between the k-points): 2.5 min on 4 vCPUs (Intel Xeon).", "r²SCAN single point with independent-particle optics (18 atoms, 4×4×4 k-mesh, 1 k-point for the optics, 66 empty bands): 37 s on 4 vCPUs (Intel Xeon).", "Together these used 34 vCPU-minutes."]}}